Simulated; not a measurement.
{"formula": "Li2GeO3", "space_group": "Cmc2_1", "property": "point defect", "of": {"defect": "Sb on Ge's site"}, "method": {"name": "r²SCAN supercell at one k-point, searched from several starting structures in PBEsol, relaxed in VASP, given its energies by single points in our DFT code, corrected for its size, and set against HSE06's band edges", "program": "VASP 6.6.1 for the supercells' structures, with our DFT code for their energies, our DFT code for the band edges and the permittivity, and pydefect 0.10.1 for the correction", "known_error": "Twenty donors' levels were 0.15 eV from measured ones on average, but the seven deeper than 0.1 eV were 0.4 off and the worst 1.4; formation energies were 0.5 eV off for Schottky and Frenkel pairs, nearly all in halides, and a like calculation of neutral oxygen vacancies was 0.8 eV off. All those tests but the oxygen vacancies' had VASP's energies for the supercells, and not our DFT code's. The cells weren't relaxed again in our DFT code, which would usually change the energies only slightly. A capture's relaxation and emission peak are more sensitive to that."}, "notes": ["Charges from +1 to −1 were calculated, in a supercell of 72 atoms whose images lie 9.6 Å apart. There, at one mean-value k-point, away from Γ, VASP relaxed twelve defect structures with PBEsol, and then, with r²SCAN, the best at each charge that the defect held. A relaxation stops, often at its first step in the second functional, once it is predicted to gain under 4 meV more in the first or 8 meV in the second, and that gain is counted. One that runs out of steps may have up to 50 meV left. The size correction (after Kumagai and Oba) uses a static permittivity of 5.8 to 7.5 by axis.", "The remaining notes are on the crystal's structure and ground state.", "The gap in r²SCAN is typically 20 to 30% too narrow, by our tests."], "caution": "Some of these results are doubtful; see the notes after them.", "structure": {"cell": {"a": 9.583, "b": 5.449, "c": 4.852}, "sites": [["Li", "8b", 0.1755, 0.158, 0], ["Ge", "4a", 0, 0.3209, 0.4912], ["O", "4a", 0, 0.3655, 0.8621], ["O", "8b", 0.1532, 0.1813, 0.3974]], "relaxed_in": "r²SCAN", "starting_structure": "a measured one from the Crystallography Open Database"}, "values": {"host_band_gap_eV": 5.67, "stable_charges": [1, -1], "further_charges_may_be_stable": true, "transition_levels": [{"charges": "+1/-1", "above_valence_band_eV": 3.61, "below_conduction_band_eV": 2.06}], "formation_energy_with_fermi_level_at_valence_band_top_eV": {"+1": -1.67, "0": 2.0, "-1": 5.55}, "formation_energy_with_fermi_level_in_mid_gap_eV": 1.17, "growth_for_these_energies": {"favours_the_defect": "most", "chemical_potentials_from_elements_at_0_K_eV": {"Sb": -0.14, "Ge": -1.32}, "in_equilibrium_with": ["solid LiSbO₂ from the Materials Project", "solid Li₃SbO₄ from the Materials Project"]}, "capture_of_a_carrier": {"charge_before": -1, "captures": "hole", "zero_phonon_line_eV": 3.55, "relaxation_energy_eV": 1.28, "mean_phonon_energy_meV": 54, "huang_rhys_factor": 23.5, "classical_barrier_to_nonradiative_capture_eV": 1.01, "emission_peak_if_radiative_eV": 2.27, "emission_width_at_300_K_eV": 0.7}}, "ground_state": {"method": "r²SCAN", "program": "our DFT code", "energy_above_hull_meV_per_atom": 5, "magnetic_order": "none"}, "notes_on_the_results": {"notes": ["Aligned by the mean electrostatic potential, HSE06's valence-band top lies 0.84 eV below r²SCAN's, and its conduction-band bottom 0.35 eV above r²SCAN's, whose gap is 4.48 eV with the supercell's settings. Unless it is said below, a deep level stays put while those edges move, so its depth changes by that edge's shift.", "The formation energies and levels are from single points in our DFT code with r²SCAN, at the same k-point, on the structures that VASP relaxed: the perfect cell's and the defect's at charges of +1, 0 and −1. The elements' energies are our DFT code's too, as the chemical potentials are. The structures, the spins, the orbitals that decide which states count and the relaxation that follows a capture are VASP's. So are r²SCAN's own gap and band edges above, and the energy by which the perfect crystal traps a carrier, which therefore compares only roughly with the energies here.", "The level (+1/−1) takes more than one electron at once, but there the charge 0 lies 0.06 eV higher, so near that a negative U isn't shown.", "At a charge of +1, it has 4 O at 1.85 to 1.93 Å, where Ge had 4 O at 1.72 to 1.82 Å. At a charge of −1, it has 3 O at 1.92 to 2.05 Å, where Ge had 4 O at 1.72 to 1.82 Å (of which 1 O is now 2.69 Å away), and one O atom has moved 1.0 Å away from the defect's site.", "At a charge of −1 the defect can capture a hole from the valence-band top, which frees 3.55 eV. The atoms then move, by 3.7 amu^½ Å in mass-weighted distance, and give 1.28 eV to phonons, so the emission peaks at 2.27 eV. Of that relaxation, 0.38 eV is the correction for the cell's size, mostly for the ions' polarisation beyond it. The motion and its forces are only those within the cell. By the forces that set off that motion, the phonons' mean energy is 54 meV, and so the Huang–Rhys factor is 24. That makes the band 0.62 eV wide at half its height in the cold, and 0.70 eV at 300 K. The two states' parabolas cross 1.0 eV up, which is the classical barrier to capture without light. Any error in HSE06's gap passes into these energies. This capture is at the level (0/−1), 3.55 eV above the valence-band top and 2.12 eV below the conduction-band bottom. That isn't among the levels above, since the state at a charge of 0 misses being stable by 0.06 eV where it comes nearest. In that state, with one unpaired electron and 83% of the atoms' spin on three O and one Sb, it has 4 O at 1.91 to 2.15 Å, where Ge had 4 O at 1.72 to 1.82 Å. Stiff modes rule the phonons' mean energy, so the Huang–Rhys factor is a lower bound. The hole is taken from its band's edge, though by this method it first traps itself in this crystal, by 0.90 eV, which would lower the zero-phonon line by as much. In our tests in GaN, this method's emission peaks were 0.15 to 0.9 eV too low.", "O₂ is taken as no richer than at 1000 K and 1 bar, and all else is at 0 K. With the Fermi level less than 1.67 eV above the valence-band top, or less than 0.12 eV below the conduction-band bottom, its energy is below zero, so it would form until it had pushed the Fermi level back.", "Only the nearest neighbours are listed, so longer bonds may be left out. HSE06 often makes so wide a gap too narrow, by a few tenths of an eV or, in the widest, by over 2 eV, so levels may lie further from one edge or both than is given, and one just inside the true gap may be missed. The edges' error also passes into the formation energies of charged states, and of those with a shallow or localised carrier.", "The remaining notes are on the crystal's structure and ground state.", "The crystal lies 5 meV per atom above another structure of this formula, one built by analogy with a form of Li₂SnO₃, in space group C2/c."]}, "run_times": {"this_property": ["Our DFT code, r²SCAN single point (12 atoms, 96 k-points): 5 s on 4 vCPUs (Intel Xeon 6975P-C).", "Our DFT code, HSE06 single point with band energies (12 atoms, 48 k-points, bands at 3 k-points): 31 s on 16 vCPUs (AMD EPYC).", "Our DFT code, r²SCAN single point with band energies (12 atoms, 162 k-points, bands at 4 k-points): 13 s on 4 vCPUs (AMD EPYC).", "Our DFT code, r²SCAN DFPT Γ-point phonons, permittivity and Born charges with their ground state (12 atoms, 96 k-points, further k-points of its own for the field's response): 35 s on 4 vCPUs (AMD EPYC 9R45).", "pydefect, finite-size charge corrections, 12 runs: 2 to 3 s each on 4 vCPUs, summing to 28 s.", "Our DFT code, r²SCAN single point, 4 runs (72 atoms, 1 k-point): from 21 s to 45 s (spin-polarised) on 4 vCPUs (Intel Xeon), summing to 1.9 min.", "Its runs, timed or not, include those on the perfect crystal, and any on an element, but not those behind its hull of competing phases."]}}